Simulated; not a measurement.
{"formula": "C19H18O3", "space_group": "P-1", "property": "Bader charges", "method": {"name": "r²SCAN+rVV10, with Bader's analysis of the density", "program": "our DFT code", "known_error": "In our tests on over 100 crystals, our DFT code's and VASP's mean charges of an element differed by 0.01 e in the median, and by about 0.3 e at most, in perchlorates, where our DFT code's match a calculation with all the electrons."}, "notes": ["Sites are numbered by element in the order of the structure's list, and are given only where an element's atoms differ by 0.05 e or more.", "A Bader charge is not an oxidation state: in a salt it's usually smaller, and in an alloy it also counts how the atoms share the space.", "Our own script averages the atoms' charges, and gives any maximum of the density on a bond between two like atoms of a non-metal or metalloid to those atoms.", "The remaining notes are on the crystal's structure and ground state.", "In a crystal of molecules, the gap in r²SCAN+rVV10 was typically 35 to 45% narrower than by G₀W₀ in our tests."], "values": {"mean_charges_e": {"C": 0.14, "H": 0.05, "O": -1.19}, "charges_of_unlike_sites_e": {"C1": -0.03, "C2": -0.03, "C3": 0.05, "C4": -0.04, "C5": -0.08, "C6": 0.04, "C7": 1.6, "C8": -0.1, "C9": -0.01, "C10": -0.03, "C11": 0.55, "C12": -0.05, "C13": 0.03, "C14": -0.06, "C15": -0.04, "C16": 0.44, "C17": 0.42, "C18": -0.04, "C19": -0.04, "H1": 0.04, "H2": 0.07, "H3": 0.03, "H4": 0.05, "H5": 0.03, "H6": 0.07, "H7": 0.1, "H8": 0.07, "H9": 0.05, "H10": 0.05, "H11": 0.06, "H12": 0.04, "H13": 0.06, "H14": 0.06, "H15": 0.05, "H16": 0.05, "H17": 0.06, "H18": 0.03, "O1": -1.16, "O2": -1.25, "O3": -1.16}, "mean_basin_volumes_Å3": {"C": 10.3, "H": 6.6, "O": 15.1}}, "structure": {"cell": {"a": 7.876, "b": 9.323, "c": 11.384, "alpha": 104.58, "beta": 108.99, "gamma": 102.46}, "sites": [["C", "2i", 0.0559, 0.2233, 0.1626], ["C", "2i", 0.0627, 0.3655, 0.2429], ["C", "2i", 0.0701, 0.7315, 0.4036], ["C", "2i", 0.1187, 0.2193, 0.0613], ["C", "2i", 0.1303, 0.6519, 0.2976], ["C", "2i", 0.1314, 0.5042, 0.2226], ["C", "2i", 0.1384, 0.2951, 0.6376], ["C", "2i", 0.1593, 0.8002, 0.3214], ["C", "2i", 0.1908, 0.7775, 0.548], ["C", "2i", 0.1899, 0.3557, 0.0395], ["C", "2i", 0.1967, 0.4988, 0.1199], ["C", "2i", 0.2161, 0.9236, 0.6352], ["C", "2i", 0.2299, 0.9503, 0.3067], ["C", "2i", 0.2884, 0.6829, 0.5973], ["C", "2i", 0.3376, 0.9752, 0.768], ["C", "2i", 0.3342, 0.6399, 0.0085], ["C", "2i", 0.3915, 0.3108, 0.5697], ["C", "2i", 0.4104, 0.734, 0.7304], ["C", "2i", 0.4361, 0.8805, 0.8157], ["H", "2i", -0.0004, 0.1168, 0.1786], ["H", "2i", 0.011, 0.3698, 0.3208], ["H", "2i", 0.1134, 0.1084, -0.0021], ["H", "2i", 0.1461, 1.0257, 0.3254], ["H", "2i", 0.1408, 0.9981, 0.5978], ["H", "2i", 0.2283, 0.9318, 0.2077], ["H", "2i", 0.2331, 0.3491, 0.9577], ["H", "2i", 0.2371, 0.5528, 0.9121], ["H", "2i", 0.2689, 0.569, 0.5303], ["H", "2i", 0.3772, 1.013, 0.3779], ["H", "2i", 0.3562, 0.0902, 0.8324], ["H", "2i", 0.3512, 0.7561, 0.0021], ["H", "2i", 0.4092, 0.297, 0.4772], ["H", "2i", 0.4368, 0.2263, 0.6128], ["H", "2i", 0.4711, 0.62, 0.0395], ["H", "2i", 0.4739, 0.4285, 0.6412], ["H", "2i", 0.4867, 0.6603, 0.7682], ["H", "2i", 0.4653, 0.0788, 0.0814], ["O", "2i", 0.1918, 0.2841, 0.5359], ["O", "2i", 0.2497, 0.3235, 0.7501], ["O", "2i", 0.2591, 0.6376, 0.1067]], "relaxed_in": "r²SCAN+rVV10", "starting_structure": "a measured one from the Crystallography Open Database"}, "ground_state": {"method": "r²SCAN+rVV10", "program": "our DFT code", "energy_above_hull_meV_per_atom": 230, "magnetic_order": "none"}, "notes_on_the_results": {"notes": ["The remaining notes are on the crystal's structure and ground state.", "Its volume ends 5% smaller than in the measured structure from which it began. The calculation leaves out thermal and zero-point expansion."]}, "run_times": {"this_property": ["Our DFT code, r²SCAN+rVV10 single point with Bader charges (80 atoms, 60 k-points): 44 s on 16 vCPUs (AMD EPYC)."]}}